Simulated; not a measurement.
{"formula": "GaPSe3S", "space_group": "P1", "property": "phonon spectrum", "method": {"name": "harmonic phonons by finite displacements in r²SCAN+rVV10", "program": "The DFT code for the forces and phonopy 4.13 for the dynamical matrices, with our own scripts for the force constants, their interpolation and the sums", "known_error": "In our tests of r²SCAN on insulators without moments, the highest optical frequency at Γ, without any longitudinal shift, was typically 1.3% from the measured one (91 crystals) and the entropy at 298 K 1.2% (62), with nine in ten within about 6 and 4%, but one soft polar mode was 30% too low. Those tests had phonopy's usual interpolation, and not this one, which hasn't been tested against measurement. It's least sure for the softest sound waves, which it can make too stiff or too soft, and so for the displacements, above all in layers, chains or molecules."}, "notes": ["The force constants are from frozen waves at 8 distinct wavevectors, on a superlattice that is at least 11 Å across.", "The LO–TO splitting is from Born charges and ε∞ found by perturbation theory with r²SCAN.", "The optical frequencies at Γ are without the shift of the longitudinal modes.", "The sums over the modes are given whether or not the crystal survives to each temperature, and leave out anharmonicity and thermal expansion.", "An instability between the calculated wavevectors could be missed, as could a weak one to a uniform strain.", "The Debye temperature is that of a Debye spectrum with the same mean frequency, and can lie far from the usual one, which rests on the sound waves.", "Wavevectors q are in the reciprocal axes of the conventional cell.", "The remaining notes are on the crystal's structure and ground state.", "The gap in r²SCAN+rVV10 is typically 20 to 30% too narrow, by our tests."], "structure": {"cell": {"a": 5.661, "b": 5.732, "c": 6.074, "alpha": 118.14, "beta": 116.98, "gamma": 89.82}, "sites": [["Ga", "1a", 0, 0, 0], ["P", "1a", 0.2413, 0.7492, 0.5071], ["Se", "1a", 0.3675, 0.405, 0.2536], ["Se", "1a", 0.5888, 0.1162, 0.7542], ["Se", "1a", 0.8767, 0.8496, 0.2528], ["S", "1a", 0.1428, 0.6465, 0.7424]], "relaxed_in": "r²SCAN+rVV10", "starting_structure": "a calculated one from the Open Quantum Materials Database"}, "values": {"has_imaginary_modes": false, "highest_frequency_cm-1": 535, "optical_frequencies_at_gamma_cm-1": [63, 76, 106, 131, 140, 159, 179, 200, 234, 254, 268, 324, 407, 432, 510], "highest_longitudinal_frequency_at_gamma_cm-1": 530, "frequencies_at_zone_boundary_cm-1": {"q = (0, 1/2, 1/2)": [38, 50, 63, 71, 85, 104, 131, 137, 140, 174, 212, 233, 256, 274, 325, 414, 450, 524], "q = (1/2, 0, 1/2)": [40, 45, 69, 82, 88, 99, 123, 129, 153, 176, 201, 232, 256, 275, 330, 409, 448, 535], "q = (0, 1/2, 0)": [40, 54, 66, 73, 84, 104, 117, 129, 155, 175, 202, 234, 267, 272, 321, 414, 458, 518], "q = (1/2, 0, 0)": [45, 50, 71, 74, 86, 101, 112, 128, 158, 180, 197, 243, 257, 271, 326, 422, 448, 519], "q = (0, 0, 1/2)": [53, 67, 80, 83, 95, 106, 119, 122, 146, 161, 209, 239, 255, 275, 322, 429, 462, 530], "q = (1/2, 1/2, 0)": [55, 63, 68, 69, 84, 92, 118, 131, 160, 176, 211, 236, 261, 273, 323, 423, 446, 532], "q = (1/2, 1/2, 1/2)": [57, 61, 67, 72, 78, 99, 109, 139, 143, 186, 214, 235, 259, 273, 328, 417, 458, 523]}, "dispersion_cm-1": {"(ζ, 0, 0)": {"ζ = 0": [0, 0, 0, 64, 78, 106, 134, 141, 162, 179, 200, 243, 256, 270, 327, 417, 437, 514], "ζ = 1/8*": [19, 22, 31, 64, 77, 106, 130, 139, 160, 180, 199, 243, 256, 271, 327, 418, 439, 515], "ζ = 1/4*": [34, 39, 58, 66, 77, 103, 121, 135, 159, 181, 198, 243, 257, 271, 326, 420, 443, 517], "ζ = 3/8*": [42, 48, 68, 73, 82, 100, 114, 130, 159, 181, 197, 243, 257, 271, 326, 422, 446, 518], "ζ = 1/2": [45, 50, 71, 74, 86, 101, 112, 128, 158, 180, 197, 243, 257, 271, 326, 422, 448, 519]}, "(0, ζ, 0)": {"ζ = 0": [0, 0, 0, 65, 76, 106, 135, 140, 159, 179, 200, 235, 264, 270, 328, 413, 445, 510], "ζ = 1/8*": [18, 23, 31, 65, 77, 104, 132, 140, 158, 180, 200, 235, 265, 270, 327, 413, 447, 511], "ζ = 1/4*": [32, 41, 55, 69, 79, 97, 125, 138, 156, 179, 200, 234, 266, 271, 324, 414, 452, 514], "ζ = 3/8*": [39, 52, 61, 76, 83, 97, 120, 133, 155, 176, 201, 234, 267, 272, 322, 414, 456, 517], "ζ = 1/2": [40, 54, 66, 73, 84, 104, 117, 129, 155, 175, 202, 234, 267, 272, 321, 414, 458, 518]}, "(0, 0, ζ)": {"ζ = 0": [0, 0, 0, 63, 77, 108, 137, 141, 163, 179, 200, 243, 255, 269, 326, 423, 432, 515], "ζ = 1/8*": [24, 25, 32, 64, 77, 108, 133, 140, 159, 180, 199, 243, 255, 270, 326, 424, 436, 517], "ζ = 1/4*": [43, 48, 61, 68, 77, 106, 126, 136, 153, 176, 202, 241, 255, 272, 324, 426, 447, 522], "ζ = 3/8*": [51, 63, 76, 77, 88, 105, 119, 129, 147, 167, 206, 240, 255, 274, 322, 428, 458, 528], "ζ = 1/2": [53, 67, 80, 83, 95, 106, 119, 122, 146, 161, 209, 239, 255, 275, 322, 429, 462, 530]}}, "density_of_states": {"bin_width_cm-1": 40, "percent_of_modes": [1, 22, 13, 13, 6, 10, 12, 0, 6, 0, 6, 5, 1, 5]}, "mean_frequency_cm-1": 205, "mean_frequency_by_element_cm-1": {"Ga": 174, "P": 380, "Se": 143, "S": 248}, "debye_temperature_of_the_mean_frequency_K": 394, "widest_gap_cm-1": 71, "branch_groups": [{"branches": 10, "range_cm-1": [0, 186], "kinetic_energy_percent": {"Se": 64, "Ga": 16, "S": 14}}, {"branches": 1, "range_cm-1": [197, 214], "kinetic_energy_percent": {"Se": 75, "Ga": 14}}, {"branches": 1, "range_cm-1": [232, 248], "kinetic_energy_percent": {"Se": 54, "Ga": 41}}, {"branches": 2, "range_cm-1": [254, 277], "kinetic_energy_percent": {"Se": 45, "Ga": 28, "S": 19}}, {"branches": 1, "range_cm-1": [321, 336], "kinetic_energy_percent": {"S": 69, "Ga": 23}}, {"branches": 2, "range_cm-1": [407, 462], "kinetic_energy_percent": {"P": 81, "Se": 15}}, {"branches": 1, "range_cm-1": [510, 535], "kinetic_energy_percent": {"P": 61, "S": 37}}], "zero_point_energy_meV_per_atom": 38.2, "vibrational_free_energy_meV_per_atom": {"50 K": 37, "100 K": 33, "200 K": 14, "298 K": -16, "600 K": -147, "1000 K": -379}, "vibrational_entropy_J_per_K_mol_atoms": {"50 K": 4.7, "100 K": 12.3, "200 K": 24.3, "298 K": 32.8, "600 K": 49.3, "1000 K": 61.8}, "isochoric_heat_capacity_J_per_K_mol_atoms": {"50 K": 7.8, "100 K": 14.2, "200 K": 20.2, "298 K": 22.4, "600 K": 24.2, "1000 K": 24.7}, "isochoric_specific_heat_at_298_K_J_per_g_K": 0.364, "mean_on_site_force_constant_N_per_m": {"Ga": 160, "P": 302, "Se": 135, "S": 153}, "rms_displacement_along_one_axis_at_298_K_Å": {"Ga": 0.107, "P": 0.096, "Se": 0.116, "S": 0.116}, "rms_displacement_along_one_axis_at_0_K_Å": {"Ga": 0.045, "P": 0.047, "Se": 0.047, "S": 0.056}, "rms_displacement_by_axis_at_298_K_Å": {"Ga": {"a": 0.106, "b": 0.108, "c": 0.105}, "P": {"a": 0.097, "b": 0.099, "c": 0.094}, "Se": {"a": 0.105, "b": 0.117, "c": 0.124}, "S": {"a": 0.122, "b": 0.101, "c": 0.099}}}, "ground_state": {"method": "r²SCAN+rVV10", "program": "dft", "energy_above_hull_meV_per_atom": 0, "magnetic_order": "none"}, "notes_on_the_results": {"notes": ["For the interpolation, each force constant, apart from the dipoles' part, which is summed by Ewald's method, is shared among its pair's periodic images, with weights that fall as the seventh power of their distance, and the shares are then adjusted to meet Born and Huang's conditions of rotational invariance and zero stress. That leaves the modes at the superlattice's own wavevectors as they were calculated.", "The zone's boundary is listed only where a wave doubles the cell. The softest mode there has 60% of its kinetic energy on Se, 22% on Ga and 11% on S. Se moves furthest.", "The dispersion's lines are in the reciprocal axes of the conventional cell, and run from Γ up to the wave that doubles the primitive cell. A point with * is interpolated, which is least sure for the lowest branches, and can make a real mode imaginary, or an imaginary one real. At ζ = 0 the longitudinal modes have their shift for that direction."]}, "run_times": {"this_property": ["r²SCAN+rVV10 single point, 37 runs (6 atoms, 192 k-points): 24 to 37 s each on 4 vCPUs (AMD EPYC), summing to 18 min.", "r²SCAN+rVV10 single point, 126 runs (12 atoms, 96 k-points): 8 to 24 s each on 16 vCPUs, summing to 29 min.", "r²SCAN DFPT permittivity and Born charges with their ground state (6 atoms, 5×5×5 k-mesh, further k-points of its own for the field's response): 28 s on 16 vCPUs (AMD EPYC).", "phonopy, phonon spectrum and thermal properties from given force constants (6 atoms): 3 s on 4 vCPUs (AMD EPYC).", "phonopy, phonon spectrum and thermal properties from given force constants (6 atoms): 8 s on 1 vCPU (Intel Xeon).", "phonopy, phonon density of states from given force constants (6 atoms): 4 s on 1 vCPU (Intel Xeon).", "phonopy, phonon dispersion from given force constants (6 atoms): 1 s on 1 vCPU (Intel Xeon).", "Together these used 9.2 vCPU-hours."]}}